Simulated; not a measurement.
{"formula": "Y(CO3)F", "space_group": "P-62m", "property": "piezoelectric response", "method": {"name": "r²SCAN, from the Berry phases and stresses of strained cells, the Born charges and the vibrations at Γ, at 0 K", "program": "dft", "known_error": "In our tests of r²SCAN on three crystals like wurtzite, d₃₃ was 2 to 20% from the measured one, and a soft crystal's coefficients, or those whose electrons' and atoms' parts largely cancel, can be much further off."}, "notes": ["The remaining notes are on the crystal's structure and ground state.", "The gap in r²SCAN is typically 20 to 30% too narrow, by our tests."], "caution": "The crystal's structure or ground state is in some doubt; see the notes after the results.", "values": {"largest_longitudinal_e_C_per_m2": null, "largest_longitudinal_d_pC_per_N": null, "largest_shear_d_pC_per_N": null, "size_of_hydrostatic_d_pC_per_N": null, "largest_longitudinal_g_mV_m_per_N": null, "largest_thickness_coupling_k2_percent": null, "largest_shear_thickness_coupling_k2_percent": null, "largest_clamped_film_e31f_C_per_m2": null, "largest_harvesting_figure_GPa": null, "e_C_per_m2": null, "d_pC_per_N": null}, "structure": {"cell": {"a": 6.873, "c": 4.757}, "sites": [["Y", "3f", 0.3229, 0, 0], ["C", "3g", 0.6036, 0, 0.5], ["O", "3g", 0.4162, 0, 0.5], ["O", "6i", 0.6916, 0, 0.2641], ["F", "1a", 0, 0, 0], ["F", "2c", "1/3", "2/3", 0]], "relaxed_in": "r²SCAN", "starting_structure": "a guess, made by putting other elements into another crystal's structure, and relaxing or resizing it with learned potentials"}, "ground_state": {"method": "r²SCAN", "program": "dft", "energy_above_hull_meV_per_atom": 44, "magnetic_order": "none"}, "notes_on_the_results": {"notes": ["No reliable coefficients were found. A vibration at Γ is imaginary, at 78i cm⁻¹, so in r²SCAN the crystal would distort, unless zero-point motion or heat holds it. The response to a strain is given only at a minimum. That vibration's kinetic energy is 73% O and 27% F. Moving the atoms along the vibration at 78i cm⁻¹ would lower the space group to P31m.", "The remaining notes are on the crystal's structure and ground state.", "The crystal lies 44 meV per atom above another structure of this formula, one from our own calculations in space group P-62c."]}, "run_times": {"this_property": ["r²SCAN DFPT Γ-point phonons, permittivity and Born charges with their ground state (18 atoms, 80 k-points, further k-points of its own for the field's response): 57 s on 16 vCPUs (Intel Xeon)."]}}